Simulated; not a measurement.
{"step": "Al(N(CH3)2)2* + ZrBr4* → Al(N(CH3)2)2Br* + ZrBr3*", "face": "D0₂₃-ZrAl₃(110)", "about": "Part of a network of reactions for the thermal atomic layer deposition of ZrAl3 on itself. The slab was cut from the crystal at rev-vdW-DF2's lattice (a = 4.007, c = 17.296 Å), and is 8.6 Å thick, with its lowest 57% of atoms held and Al outermost. In rev-vdW-DF2 it had the lowest surface energy of 26 endings of 5 low-index faces that aren't polar, each in its smallest cell, at chemical potentials midway between those of the film's equilibria with its two neighbouring solids. In rev-vdW-DF2's tests of this slab with Cl, CO and an adatom, a finer k-mesh than the energies' moved an energy of adsorption by up to 0.03 eV (1.9%), a wider cell (where the site was the same) by 0.01 eV (0.7%), and more held layers by 0.05 eV (3.6%), where the percentages are of those energies' mean size. The film is taken to be this form of the crystal, though it may grow in another, or be amorphous.", "method": "Plane-wave PAW DFT in our DFT code. rev-vdW-DF2 made the structures and vibrations, from starts that learned potentials proposed, and r²SCAN+rVV10, optB88-vdW and RPBE are single points on those structures. optB88-vdW is close kin to rev-vdW-DF2, so their agreement shows little, and RPBE has no dispersion, so it binds large fragments too weakly. A star marks what is adsorbed. Each fragment is alone in its cell on a clean face, where a film that grows is crowded and rough. Energies are electronic, with no zero-point energy unless they say so. The slab is Al110Zr30, with its lowest 80 atoms held, in a cell of 2.45 nm² by 25 Å, with a dipole correction. Its k-mesh is 2×2 shifted for structures and 2×2 shifted for energies, which are extrapolated from a Gaussian smearing of 0.2 eV. Each energy had a search for lower electronic states. rev-vdW-DF2's also tested for a magnet, and the other methods have spin only where it found one. Wavenumbers are with the slab held still, so by the reduced mass the stretch of a bond to one of its atoms is too low, by up to about half where that atom is much the lighter. Reactants and products are each at their lowest found, and apart, from runs that aren't among those timed here. For a metal complex that any cycle doses, a whole silane, H2, O2, O3 and N2O, that is only among the forms in which it lands from the gas. Atoms count as bonded within 1.22 times the sum of their covalent radii plus 0.1 Å, and hollows of different stacking aren't told apart.", "search": "The learned potential PET-MAD began 18 scans and 40 guesses with the bonds half made, and refined the lowest, which it also tried at 24 other places. Another learned potential climbed from 32 copies of the lowest tops. DFT tried 4 of the lowest paths, and a lower one may exist. Moves between sites and conformers are taken to be faster than the step. One calculator jumped between all these structures, which is the likely cause of any warning on its trajectory's energy.", "known_errors": ["Against 15 barriers of small molecules on Ru, Rh, Ir and NiAl, derived from measurements (three are those of functionals that match molecular beams, one of them RPBE), the mean absolute error was 0.41 eV (46% of the mean size) in rev-vdW-DF2, 0.50 (55%) in r²SCAN+rVV10, 0.35 (39%) in optB88-vdW and 0.16 (18%) in RPBE. On average rev-vdW-DF2 put the 7 from the gas 0.56 eV (77%) too low, the 5 splittings on the surface 0.29 eV (31%) too low and the 3 recombinations 0.28 eV (22%) too high. In rev-vdW-DF2, 29 differences between them of over 0.2 eV (0.87 on average) were 58% off, and 86% had the right sign. So rev-vdW-DF2 missed our pass mark (0.2 eV and 25%, with differences under 50% off and 85% right in sign). RPBE met it. Trends between faces are barely tested. No measured case had a halogen, a precursor or a large ligand, or was on Mo or a silicide.", "In all 26 whole reactions that were checked against tabulated enthalpies (of metal halides, carbonyls and RuO₄), all four methods put the way from the gaseous precursor to the film too far uphill, by a mean 1.6 to 1.9 eV a molecule (47% to 57% of the mean size). Their spread doesn't show this error, and how it's shared among the steps is unknown.", "A random 162 steps were searched again on PET-MAD alone, about three times as hard and from another seed. In rev-vdW-DF2 its top was over 0.1 eV lower (about 14% of a typical barrier) in 24, and that much higher in 11. Only 10 of the lower ones were converged saddles that lead to the products, and those were at most 0.5 eV lower.", "As a test of the program alone, VASP made r²SCAN+rVV10 single points on the same structures for 1099 steps of smaller fragments without spin. Its barriers differed from our DFT code's by a mean 0.004 eV (0.6% of their mean size), and by at most 0.03."], "outcome": "The top is a saddle that was converged on DFT's forces, with a negative curvature along its mode. DFT relaxations from its two sides gave the structures before and after it. Those could stop at 0.05 eV/Å, so either may be a shelf and no true minimum.", "top_above_the_reactants_eV": {"rev-vdW-DF2": 0.6, "r²SCAN+rVV10": 0.67, "optB88-vdW": 0.56, "RPBE": 0.67, "range": "0.11 eV, 18% of their mean size (0.11 eV without RPBE)"}, "reaction_energy_eV": {"rev-vdW-DF2": 0.32, "r²SCAN+rVV10": 0.34, "optB88-vdW": 0.27, "RPBE": 0.38, "range": "0.11 eV, 34% of their mean size (0.07 eV without RPBE)", "signs": "agree"}, "rates": {"about": "By transition-state theory, at kT/h over the highest in free energy of the top and the two sides, with no tunnelling, diffusion or count of equivalent paths. Where two fragments meet, a constant is per site, and is to be multiplied by both coverages. The adsorbate's atoms vibrate harmonically on a rigid slab, with imaginary modes and those under 50 cm⁻¹ raised to that, which understates the entropy of what is loosely bound.", "°C": [200, 300, 400], "forward": {"rev-vdW-DF2_zero_point_change_to_the_top_eV": 0.0, "rev-vdW-DF2_prefactor_over_the_top_at_300_°C_per_s": "5.6e+12", "log10_rate_constant_per_s": {"rev-vdW-DF2": [6.4, 7.5, 8.3], "r²SCAN+rVV10": [5.6, 6.8, 7.7], "optB88-vdW": [6.7, 7.8, 8.5], "RPBE": [5.6, 6.9, 7.7], "range": [1.1, 1.0, 0.8], "range_without_RPBE": [1.1, 1.0, 0.8]}}, "backward": {"rev-vdW-DF2_zero_point_change_to_the_top_eV": -0.03, "rev-vdW-DF2_prefactor_over_the_top_at_300_°C_per_s": "6.5e+12", "log10_rate_constant_per_s": {"rev-vdW-DF2": [10.1, 10.6, 11.0], "r²SCAN+rVV10": [9.6, 10.2, 10.6], "optB88-vdW": [10.0, 10.5, 10.9], "RPBE": [10.0, 10.6, 10.9], "range": [0.5, 0.4, 0.4], "range_without_RPBE": [0.5, 0.4, 0.4]}}}, "in_rev-vdW-DF2": {"apart": {"Al(N(CH3)2)2*": "Al to 4 Al and 1 Zr; N to 1 Al (×2)", "ZrBr4*": "Zr to 4 Al and 1 Zr; Br to 1 Al (×4)", "Al(N(CH3)2)2Br*": "Al to 2 Al and 1 Zr; N to 1 Al (×2)", "ZrBr3*": "Zr to 4 Al and 1 Zr; Br to 1 Al (×3)"}, "along_the_path": {"before": {"eV_against_the_top_on_the_structures_mesh": -0.62, "parting_Zr20–Br24_Å": 2.69, "forming_Al1–Br24_Å": 4.99, "bonded": "Al to 4 Al and 1 Zr; N to 1 Al (×2); Zr to 4 Al and 1 Zr; Br to 1 Al (×4)"}, "top": {"eV_against_the_top_on_the_structures_mesh": 0.0, "parting_Zr20–Br24_Å": 4.24, "forming_Al1–Br24_Å": 3.04, "bonded": "Al to 3 Al and 1 Zr; N to 1 Al (×2); Zr to 4 Al and 1 Zr; Br to 1 Al (×3); Br to 2 Al"}, "after": {"eV_against_the_top_on_the_structures_mesh": -0.1, "parting_Zr20–Br24_Å": 4.68, "forming_Al1–Br24_Å": 2.53, "bonded": "Al to 3 Al and 1 Zr; N to 1 Al (×2); Zr to 4 Al and 1 Zr; Br to 1 Al (×3)"}}, "at_the_top": {"bonds_to_the_slab_Å": {"Al1–Zr(s)": [2.74], "Al1–Al(s)": [2.77, 2.83, 2.83], "N6–Al(s)": [2.11], "N15–Al(s)": [2.11], "Zr20–Zr(s)": [2.99], "Zr20–Al(s)": [3.06, 3.12, 3.16, 3.25], "Br21–Al(s)": [2.95], "Br22–Al(s)": [2.63], "Br23–Al(s)": [2.71], "Br24–Al(s)": [2.56, 2.95]}, "own_bonds_Å": {"Al1–N6": 1.97, "C2–N6": 1.48, "N6–C7": 1.48, "Al1–N15": 1.98, "C11–N15": 1.48, "N15–C16": 1.48, "Zr20–Br21": 2.56, "Zr20–Br22": 2.65, "Zr20–Br23": 2.62}, "bader_charge_e": -1.97, "bader_charges_e": {"Al1": 1.17, "C2": 0.29, "N6": -1.5, "C7": 0.29, "C11": 0.29, "N15": -1.49, "C16": 0.28, "Zr20": 1.38, "Br21": -0.62, "Br22": -0.7, "Br23": -0.67, "Br24": -0.76}, "work_function_eV": {"clean": 4.21, "with_it": 3.87}, "d_band_centre_of_the_bonded_atoms_when_clean_eV": 1.24, "largest_move_of_a_slab_atom_Å": 0.23, "wavenumbers_cm-1": "57i 26 33 37 49 55 62 69 78 84 89 90 114 119 123 127 153 170 186 190 191 197 206 238 246 247 255 266 281 294 354 356 400 422 492 524 876 880 1012 1013 1073 1074 1084 1087 1133 1134 1198 1199 1382 1384 1409 1410 1413 1418 1432 1434 1437 1439 1449 1453 2887 2892 2904 2906 2946 2948 2957 2958 2962 2967 3017 3033", "structure_Å": "Al1 0.00 0.00 1.20; C2 1.27 2.19 2.61; H3 0.46 2.74 2.11; H4 2.15 2.85 2.65; H5 0.94 1.98 3.65; N6 1.59 0.93 1.90; C7 2.64 0.23 2.66; H8 3.52 0.89 2.77; H9 2.28 -0.05 3.67; H10 2.95 -0.69 2.14; C11 -2.04 -1.25 3.12; H12 -1.50 -1.04 4.05; H13 -3.13 -1.25 3.33; H14 -1.76 -2.25 2.76; N15 -1.76 -0.22 2.08; C16 -2.30 1.07 2.56; H17 -2.13 1.86 1.82; H18 -3.39 1.00 2.73; H19 -1.82 1.37 3.51; Zr20 2.32 -6.66 1.56; Br21 -0.07 -6.55 2.48; Br22 4.44 -5.52 2.66; Br23 2.89 -9.06 2.43; Br24 0.93 -2.71 2.22; Zr(s) -0.26 0.09 -1.53; Al(s) -2.52 -0.84 0.21; Al(s) -0.16 -2.44 -0.08; Al(s) 2.16 1.27 -0.10; Zr(s) 2.42 -6.40 -1.43; Al(s) 2.38 -3.85 -0.08; Al(s) 4.75 -5.30 0.05; Al(s) 2.48 -9.12 -0.24; Al(s) -0.04 -7.55 -0.29"}}, "notes": ["Whatever has over nine atoms other than H is in a wider cell than the rest. Each energy is taken against its own cell's clean slab."], "run_times": ["a search for a fragment's poses with the learned potential PET-MAD (159 atoms): 2,023 s on 16 vCPUs (Intel Xeon).", "a search for a step's saddles with the learned potential PET-MAD (164 atoms): 2,355 s on 16 vCPUs (Intel Xeon).", "rev-vdW-DF2 search for a saddle and its ends in our DFT code, with the learned potential PET-MAD choosing the steps, 2 runs (164 atoms): 1,074 to 1,258 s each on 16 vCPUs (AMD EPYC, Intel Xeon).", "rev-vdW-DF2 relaxation of a slab in our DFT code (140 atoms): 65 s on 16 vCPUs (AMD EPYC).", "rev-vdW-DF2 single point on a slab in our DFT code, with a search for lower electronic states, 3 runs (140 to 164 atoms): 113 to 426 s each on 16 vCPUs (AMD EPYC, Intel Xeon).", "r²SCAN+rVV10 single point on a slab in our DFT code, with a search for lower electronic states, 2 runs (140 to 164 atoms): 155 to 229 s each on 16 vCPUs (AMD EPYC).", "optB88-vdW single point on a slab in our DFT code, with a search for lower electronic states, 2 runs (140 to 164 atoms): 49 to 55 s each on 16 vCPUs (AMD EPYC).", "RPBE single point on a slab in our DFT code, with a search for lower electronic states, 2 runs (140 to 164 atoms): 45 to 46 s each on 16 vCPUs (AMD EPYC).", "searches for saddles and their ends with a learned potential, and not DFT (164 atoms): 12 s on one shared H100.", "rev-vdW-DF2 force constants of an adsorbate by finite differences in our DFT code, 4 runs (164 atoms): 1,089 to 3,140 s each on 16 vCPUs (AMD EPYC, Intel Xeon)."]}